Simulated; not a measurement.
{"property": "capture of carriers at a defect's level", "host": "Hf₀.₅Zr₀.₅O₂ in hafnia's polar orthorhombic form, with Hf and Zr in alternate (001) planes", "formula": "HfZrO4", "space_group": "Pc", "defect": "N on a site of O next to Sc on a site of Hf", "symbol": "N_O–Sc_Hf", "level": "(+3/+2)", "lies_on": "site 2 of O's 4 kinds (2 Hf and 1 Zr at a mean 2.11 Å in the crystal)", "series": ["Capture at the levels of N_O–Sc_Hf in Hf₀.₅Zr₀.₅O₂ in hafnia's polar orthorhombic form, with Hf and Zr in alternate (001) planes", "Capture at the (+3/+2) level of N_O in Hf₀.₅Zr₀.₅O₂ in hafnia's polar orthorhombic form, with Hf and Zr in alternate (001) planes, alone and with a neighbouring defect", "Capture at the (+3/+2) level of Sc_Hf in Hf₀.₅Zr₀.₅O₂ in hafnia's polar orthorhombic form, with Hf and Zr in alternate (001) planes, alone and with a neighbouring defect"], "method": "Every value is calculated by DFT, and not measured, in our plane-wave PAW DFT code. Each is under its method's name: the screened hybrid HSE06; DD-r²SCAN, which is r²SCAN with a share of 1/ε∞ = 0.205 of unscreened exact exchange; the middle-range hybrid HISS; or plain r²SCAN, whose gap is too narrow. The cell has 144 sites, on r²SCAN's lattice, with one mean-value k-point and smooth cutoffs centred on 510 eV (HSE06 and HISS) and 540 eV (DD-r²SCAN and r²SCAN). Each charge's start came from a search of many sites, shapes and spins in r²SCAN and HSE06, on an earlier build. HSE06 relaxed those starts. To find two states that a downhill path joins, one charge's structure is then given the other charge and relaxed. Each method relaxed both states at those spins, and followed each along the line through the minima, with closed shells kept unpolarised. Lower electronic states were searched for at both minima's structures, and not at the other points. The points take a looser SCF tolerance than the default, which moved a test's energy by under 0.2 meV. Where the carrier leaves its orbital on the defect, the difference of the two curves is extended as a straight line. Levels have Kumagai and Oba's correction (Phys. Rev. B 89, 195205), and count from that method's own band edges. The ions beyond the cell are added, as a second vibration that a point charge displaces, to the relaxation energies, Huang–Rhys factors, light, barriers and cross-sections. Cross-sections follow Alkauskas, Yan and Van de Walle (Phys. Rev. B 90, 075202), on each method's anharmonic curves. All take HSE06's electron–phonon coupling with the bands within 26 meV of the edge, uncorrected for the cell's charge, and a point charge's Sommerfeld factor at HSE06's harmonic mean mass. That analysis is by our own code. There is no spin–orbit coupling, dispersion term, vibrational entropy or narrowing of the gap by vibrations.", "lab_check": {"result": "This kind missed most of the marks that were set before it was compared with measurements. Only its levels passed. The figures are HSE06's, mostly for Si, Ge and GaN, and no gate oxide or silicon nitride was checked.", "levels": "Passed in HSE06 and DD-r²SCAN, and missed in the other two. 55 of 57 were found, and missed by 0.13 eV on average (10% of the gap), and by up to 0.67. DD-r²SCAN's missed by 0.13, HISS's by 0.18 and r²SCAN's by 0.28. Differences within a host missed by 0.14 eV, which is 90% of their mean size, though those over 0.2 eV had the right sign in 93% of pairs. The only three in oxides (Ga₂O₃ and ZnO) were all about 0.4 eV too shallow (34 to 71% of their depth). HSE06's gaps of GaN and AlN are 8% too narrow, and the other hybrids' 5 to 16% too wide. Oxides' gaps may be further off.", "relaxation_energies": "Missed. 20 were too large by 0.17 eV on average (53% of the measured mean), as an offset and not a factor, and the other hybrids' were larger still. In GaN about 0.07 eV of that comes from how the measured ones are defined. Changes within a host were good to 28%, and those over 0.1 eV had the right sign in 96% of pairs. Ten phonon energies were 37% too low, largely as they leave out the ions beyond the cell.", "light": "Missed. All 16 energies were too low, by 0.45 eV on average (17%; DD-r²SCAN's missed by 12% and HISS's by 11%) and by up to 1.3 in ZnO, though changes over 0.2 eV within a host all had the right sign. Ten widths in GaN were within 11% on average, but their order was unreliable.", "cross_sections": "Missed badly. 30 of 44 got a value. The 16 that release under three times their relaxation energy were off by a median factor of 10, and by up to 10⁵. The other 14 were off by a median factor of about 6,000, and by up to 10¹⁰ or more, nearly all too low, as were all 7 at attractive centres.", "barriers": "Missed. The cross-sections' own had a value for only 11, which missed by 0.02 eV on average, or as much as their size. Of the 16 classical barriers on the curves, 8 were under 0.1 eV, and the rest were 0.12 to 2.3 eV. So a high barrier or a small cross-section here doesn't show that the real capture is slow."}, "known_error": "A random sample, of 69 levels of 25 defects, was repeated in HSE06 in a cell about twice as large, at one k-point. In gaps over 2 eV the levels moved by 0.3% of the gap on average, the relaxation energies by 1.5% of their mean and the barriers by 5% of theirs. In narrower gaps those were 1.3%, 7% and 27%, the last mostly in a few cases. Cross-sections typically moved under twofold, but at worst by over 10⁵ (in Ge). By the later, fuller set of those repeats, about one in nine distances between the minima, and one in seven Huang–Rhys factors, moved by 10% or more. Searching 26 crossings in all coordinates changed their barriers by about 20% of their mean, and lowered 5 by over 0.1 eV. In a small cell, VASP's HSE06 repeated 172 sums of the two relaxation energies to 0.3% of their mean in the wider gaps, and to 0.5% in the narrower. In one more it ended in another electronic state, and was 55% higher. A barrier that rests on an extended curve is rough. Searching 61 defects again, with three times the random moves, found a lower state at 7 of their 183 stable charges (4%).", "definitions": "Q is the mass-weighted distance along the straight line from the higher charge's minimum (x = 0) to the lower's (x = 1). A charge's relaxation energy is its energy at the other's structure above its own minimum. Its phonon energy is from the cell's curvature along Q about that minimum, and its Huang–Rhys factor counts the phonons in its relaxation. A barrier on the curves is the least classical energy at which the two states meet, with the carrier at its band's edge. Tunnelling or a crossing off the line can make a real activation energy far lower, and a repulsive centre's field adds to it. Marcus's is (released − λ)²/4λ, for the mean relaxation energy λ, where the two are within twofold. A capture is inverted if it releases more than the final charge's relaxation energy. Light's energies are vertical ones, between the level and that band's edge. They're given where they lie in the gap and both charges keep the carrier on the defect, and don't show that it glows. A width is at half height, for a Gaussian. It takes one vibration along the line for all those in the cell, and so is narrower than they would give wherever soft and stiff ones both take part. A cross-section is for direct capture by many phonons alone, into one final structure, and is the coefficient over √(3kT/m), with the density-of-states mass. It leaves out capture through excited or hydrogen-like states, other vibrations, Auger capture and light, so a real one can be far larger. The carrier is taken to be in its band, though many oxides trap holes by themselves. A host's atom between the sites, with an empty site beside it, has sometimes just swung aside by about 1 Å, with its bonds whole. A small v is a vacancy.", "notes_with_values_in_HSE06_unless_they_name_another_method": ["In this host HSE06 traps a hole with no defect, about 0.35 eV from its band's edge. So a defect binds one only by as much as its level is deeper than that.", "Some of these results are doubtful; see the notes after them."], "band_gap_eV": {"HSE06": 5.62, "DD-r²SCAN": 6.33, "HISS": 6.49, "r²SCAN": 4.47}, "level_above_valence_band_eV": {"HSE06": 1.62, "DD-r²SCAN": 1.97, "HISS": 2.16, "r²SCAN": 0.82}, "distance_between_the_minima_u½Å": {"HSE06": 2.18, "DD-r²SCAN": 2.18, "HISS": 2.26, "r²SCAN": 2.04}, "longest_move_of_an_atom_Å": {"HSE06": 0.15, "DD-r²SCAN": 0.16, "HISS": 0.15, "r²SCAN": 0.15}, "part_of_each_relaxation_energy_from_ions_beyond_the_cell_eV": 0.29, "states": [{"charge": 3, "net_spin_μB": 1, "structure_in_HSE06": "One Sc lies 0.52 Å from a 7-fold site of Hf, with 6 O at 1.95 to 2.24 Å and 1 N at 2.29 Å. A 3-fold site of O is empty, 1.34 Å from the N and 2.53 Å from the Sc. Those two atoms are 2.29 Å apart. Of the host's other atoms, these have drawn apart: Hf–O from 2.14 to 2.85 Å.", "relaxation_is_a_rough_one_from_an_extended_curve_in": "r²SCAN", "relaxation_energy_eV": {"HSE06": 1.41, "DD-r²SCAN": 1.46, "HISS": 1.55, "r²SCAN": 1.24}, "phonon_energy_meV": {"HSE06": 42, "DD-r²SCAN": 43, "HISS": 43, "r²SCAN": 43}, "Huang_Rhys_factor": {"HSE06": 30.0, "DD-r²SCAN": 31.0, "HISS": 33.0, "r²SCAN": 26.0}}, {"charge": 2, "net_spin_μB": 0, "structure_in_HSE06": "One N lies between the sites, with 2 O at 1.44 Å, 1 Sc at 2.07 Å and 1 Hf at 2.27 Å. One Sc lies 0.39 Å from a 7-fold site of Hf, with 6 O at 2.01 to 2.24 Å and 1 N at 2.07 Å. A 3-fold site of O is empty, 1.22 Å from the N and 2.42 Å from the Sc. Those two atoms are 2.07 Å apart.", "relaxation_energy_eV": {"HSE06": 1.49, "DD-r²SCAN": 1.53, "HISS": 1.62, "r²SCAN": 1.35}, "phonon_energy_meV": {"HSE06": 49, "DD-r²SCAN": 50, "HISS": 50, "r²SCAN": 48}, "Huang_Rhys_factor": {"HSE06": 28.0, "DD-r²SCAN": 29.0, "HISS": 30.0, "r²SCAN": 25.0}}], "electron_capture": {"reaction": "N_O–Sc_Hf(+3) + e⁻ → N_O–Sc_Hf(+2)", "centre": "attractive", "energy_released_eV": {"HSE06": 4.0, "DD-r²SCAN": 4.36, "HISS": 4.34, "r²SCAN": 3.65}, "Marcus's_barrier_eV": {"HSE06": 1.12, "DD-r²SCAN": 1.37, "HISS": 1.19, "r²SCAN": 1.07}, "emitted_light_eV": {"HSE06": 2.51, "DD-r²SCAN": 2.83, "HISS": 2.71, "r²SCAN": 2.3}, "its_width_at_0_K_eV": {"HSE06": 0.64, "DD-r²SCAN": 0.65, "HISS": 0.67, "r²SCAN": 0.62}, "absorbed_light_that_frees_the_carrier_eV": {"HSE06": 5.41, "DD-r²SCAN": 5.82, "HISS": 5.89}, "doubts_on_the_cross_section": "An attractive centre often captures much faster through its hydrogen-like states.", "direct_multiphonon_cross_section_at_300_K_cm²": {"HSE06": 6.1e-24, "DD-r²SCAN": "under 1e-24", "HISS": "under 1e-24", "r²SCAN": 8.2e-23}, "in_HSE06": {"coupling_eV_per_u½Å": 0.032, "coupling_taken_at": "N_O–Sc_Hf(+2)", "Sommerfeld_factor_at_300_K": 28.0, "coefficient_at_300_K_cm³_per_s": 5.3e-17, "cross_section_cm²": {"150 K": "under 1e-24", "450 K": 2e-22}, "its_activation_energy_near_300_K_eV": 0.19}}, "hole_capture": {"reaction": "N_O–Sc_Hf(+2) + h⁺ → N_O–Sc_Hf(+3)", "centre": "repulsive", "energy_released_eV": {"HSE06": 1.62, "DD-r²SCAN": 1.97, "HISS": 2.16, "r²SCAN": 0.82}, "barrier_rests_on_an_extended_curve_in": "r²SCAN", "barrier_on_the_curves_eV": {"HSE06": 0.01, "DD-r²SCAN": 0.05, "HISS": 0.07, "r²SCAN": 0.04}, "Marcus's_barrier_eV": {"HSE06": 0.01, "DD-r²SCAN": 0.04, "HISS": 0.05, "r²SCAN": 0.04}, "emitted_light_eV": {"HSE06": 0.21, "DD-r²SCAN": 0.51, "HISS": 0.61}, "absorbed_light_that_frees_the_carrier_eV": {"HSE06": 3.11, "DD-r²SCAN": 3.5, "HISS": 3.78, "r²SCAN": 2.17}, "no_cross_section": "No usable electron–phonon coupling was obtained."}, "agreement_between_methods": {"the_level_lies": {"in the gap's lower half": "HSE06, DD-r²SCAN, HISS and r²SCAN"}, "the_lower_barrier_on_the_curves_is": {"the hole's": "HSE06, DD-r²SCAN, HISS and r²SCAN"}, "the_electron's_capture_is": {"inverted": "HSE06, DD-r²SCAN, HISS and r²SCAN"}, "the_hole's_capture_is": {"inverted": "HSE06, DD-r²SCAN and HISS", "not inverted": "r²SCAN"}, "range_of_λ_among_the_hybrids_as_percent_of_its_mean": 9}, "atoms_in_HSE06": {"orbital_that_takes_the_carrier": "By Löwdin's projections at x = 0.5 and one k-point, which can make like atoms differ, it has 46% on N1 (mostly p), 17% on O1 (mostly p), 13% on O2 (mostly p) and 8% on Sc1 (mostly d), and 1% on the half of the atoms that is furthest from the defect.", "bonds_and_near_distances_that_change_most_Å_from_+3_to_+2": ["N1–Sc1 2.288 → 2.073", "Hf2–O1 2.852 → 2.674", "Zr2–O2 2.309 → 2.189", "O1–N1 1.331 → 1.439", "O2–N1 1.345 → 1.438", "Zr3–O2 2.447 → 2.374"], "columns": "atom | place at x = 0, in Å from the defect's middle | move to x = 1, in Å | moments at x = 0 and 1, in μB | Bader charges likewise", "nearest_atoms": ["N1 | 0.05 -0.86 0.34 | 0.06 0.13 -0.05 | 0.49 0.00 | 0.10 -0.28", "Sc1 | -0.97 1.19 0.20 | 0.04 -0.13 -0.02 | 0.03 0.00 | 2.12 2.09", "O1 | -1.06 -0.86 -0.40 | -0.09 -0.10 0.04 | 0.20 0.00 | -0.81 -0.93", "O2 | -0.26 -0.43 1.58 | 0.02 -0.04 0.08 | 0.15 0.00 | -0.84 -0.94", "O3 | -2.26 1.78 1.53 | 0.00 -0.03 -0.02 | 0.00 0.00 | -1.36 -1.38", "O4 | 0.32 1.97 -1.15 | -0.01 0.04 -0.01 | 0.01 0.00 | -1.40 -1.40", "O5 | -2.46 1.75 -1.10 | 0.01 0.00 -0.01 | 0.00 0.00 | -1.38 -1.38", "O6 | 0.43 2.06 1.46 | 0.00 0.01 0.00 | 0.01 0.00 | -1.38 -1.38", "Hf1 | 1.91 -2.21 0.25 | -0.05 0.04 0.01 | 0.02 0.00 | 2.74 2.74", "Zr1 | 1.56 0.81 -2.54 | -0.01 0.00 0.02 | 0.00 0.00 | 2.72 2.72", "O7 | 3.37 -0.96 -0.56 | 0.00 0.01 0.00 | 0.00 0.00 | -1.39 -1.39", "O8 | 0.43 -3.07 1.51 | 0.01 -0.03 0.00 | 0.02 0.00 | -1.37 -1.37", "O9 | 0.30 -2.98 -1.09 | -0.01 -0.03 0.00 | 0.00 0.00 | -1.39 -1.38", "Zr2 | -1.22 -2.14 2.80 | 0.03 0.03 -0.03 | 0.02 0.00 | 2.74 2.75", "Zr3 | 1.55 0.73 2.74 | -0.03 -0.01 -0.02 | 0.01 0.00 | 2.74 2.75", "Hf2 | -3.56 -2.06 0.29 | 0.05 0.01 -0.01 | 0.00 0.00 | 2.77 2.77"]}, "curves_in_HSE06": {"columns": "x | Q in u½Å | the cell's energy in eV above its own minimum, of N_O–Sc_Hf(+3) | of N_O–Sc_Hf(+2). Brackets mark a point that the curve leaves out, as one charge's electrons are changing their state there or before it, and a dash one that wasn't obtained.", "points": ["-1.88 | -4.10 | 2.588 | (6.355)", "-1.30 | -2.84 | 1.359 | 4.755", "-0.80 | -1.75 | 0.567 | 3.311", "-0.36 | -0.79 | 0.125 | 2.082", "0.00 | 0.00 | 0.000 | 1.199", "0.25 | 0.55 | 0.066 | 0.701", "0.50 | 1.09 | 0.271 | 0.322", "0.75 | 1.64 | 0.624 | 0.083", "1.00 | 2.18 | 1.125 | 0.000", "1.33 | 2.90 | 1.983 | 0.149", "1.65 | 3.61 | (2.624) | 0.608", "1.98 | 4.33 | – | 1.405", "2.33 | 5.09 | – | 2.602"]}, "host_crystal": {"primitive_cell_Å": ["0.0000 5.0511 0.0000", "-0.0077 0.0000 5.0781", "5.2654 0.0000 -0.0080"], "supercell_matrix": [[-2, 1, -1], [1, -2, -1], [-1, -2, 1]], "nearest_image_Å": 12.5, "means_over_directions_in_r²SCAN": {"optical_permittivity": 4.88, "static_permittivity": 23.6, "mean_longitudinal_optical_phonon_meV": 83}, "masses_of_one_band_and_valley_in_HSE06": {"electron": {"density_of_states": 1.8, "harmonic_mean": 1.8}, "hole": {"density_of_states": 2.5, "harmonic_mean": 1.7}}}, "notes_on_the_results": {"notes_with_values_in_HSE06_unless_they_name_another_method": ["In N_O–Sc_Hf(+3), N has left its site.", "In N_O–Sc_Hf(+2), N has left its site."]}, "run_times": ["HSE06 relaxation and search for lower electronic states in our DFT code, 3 runs (144 atoms): 29 to 35 s each on one H100.", "HSE06 in our DFT code: both charges' relaxations, the points of both curves, and the searches for lower electronic states (144 atoms): 213 s on one H100.", "HSE06 relaxation of the perfect supercell, and band edges in the primitive cell, in our DFT code (144 atoms): 24 s on one H200.", "HSE06 electron–phonon couplings with the band edges in our DFT code (144 atoms): 151 s on one H100.", "DD-r²SCAN in our DFT code: both charges' relaxations, the points of both curves, and the searches for lower electronic states (144 atoms): 318 s on one H100.", "DD-r²SCAN relaxation of the perfect supercell, and band edges in the primitive cell, in our DFT code (144 atoms): 24 s on one H200.", "HISS in our DFT code: both charges' relaxations, the points of both curves, and the searches for lower electronic states (144 atoms): 368 s on one H100.", "HISS relaxation of the perfect supercell, and band edges in the primitive cell, in our DFT code (144 atoms): 34 s on one H200.", "r²SCAN in our DFT code: both charges' relaxations, the points of both curves, and the searches for lower electronic states (144 atoms): 1,065 s on 32 vCPUs (Intel Xeon Platinum 8488C).", "r²SCAN relaxation of the perfect supercell, and band edges in the primitive cell, in our DFT code (144 atoms): 17 s on 32 vCPUs (AMD EPYC)."]}